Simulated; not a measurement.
{"formula": "Fe2NbGe", "space_group": "Fm-3m", "property": "plasma frequency and Fermi velocity", "method": {"name": "r²SCAN", "program": "The DFT code and BoltzTraP2 26.3.1", "known_error": "In our tests on 28 metals, its plasma frequencies missed the measured ones by 13% in the median and were mostly too high, most of all in the magnets Fe and FeSn, at 1.7 and 2.6 times the measured."}, "notes": ["BoltzTraP2 interpolated the bands from 432 irreducible k-points. The sums over the Fermi surface are at 300 K, without spin–orbit coupling, averaged over magnetic domains. The plasma frequency is Drude's, unscreened. All electrons are taken to have one mean free path λ, which isn't calculated. Correlations that make electrons heavier are left out.", "These are the figures of the magnetic order that is given, and can change much with that order.", "The remaining notes are on the crystal's structure and ground state.", "r²SCAN puts the magnetic metals Cr, Fe and Co too low in energy beside many of their compounds, so one that has been made can seem unstable, most of all where that element is among its competing phases.", "r²SCAN can give a metal moments that are too large, or that the real one lacks, and can choose the wrong order."], "caution": "The crystal's structure or ground state is in some doubt; see the notes after the results.", "values": {"plasma_frequency_eV": 3.7, "rms_fermi_velocity_1e5_m_per_s": 4.88, "resistivity_times_mean_free_path_1e-16_ohm_m2": 18.4}, "structure": {"cell": {"a": 5.954}, "sites": [["Fe", "8c", 0.25, 0.25, 0.25], ["Nb", "4a", 0, 0, 0], ["Ge", "4b", 0.5, 0.5, 0.5]], "relaxed_in": "r²SCAN", "starting_structure": "a calculated one from the Alexandria database"}, "ground_state": {"method": "r²SCAN", "program": "dft", "energy_above_hull_meV_per_atom": 177, "magnetic_order": "antiferromagnetic"}, "notes_on_the_results": {"notes": ["On their own k-mesh, these sums have 0.29 states per eV and atom at the Fermi level.", "The remaining notes are on the crystal's structure and ground state.", "In its magnetic order, a distortion strains the crystal by up to 2.6%, which is averaged out in the structure that is given."]}, "run_times": {"this_property": ["r²SCAN single point with band energies, 5 runs (8 atoms, 768 k-points, spin-polarised): from 13 s (bands at 320 k-points) to 37 s (bands at 432 k-points) on 16 vCPUs, summing to 1.7 min.", "BoltzTraP2, band interpolation and Boltzmann transport, 3 runs (8 atoms, 10 bands): from 5 s (84 irreducible k-points) to 8 s (432 irreducible k-points) on 4 vCPUs (AMD EPYC), summing to 18 s.", "Together these used 28 vCPU-minutes."]}}